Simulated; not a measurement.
{"formula": "La2SeS", "space_group": "P4/mmm", "property": "electric field gradients and quadrupole couplings", "method": {"name": "r²SCAN+rVV10", "program": "dft", "known_error": "In our tests on 74 crystals, 83 quadrupole couplings of various elements lay typically 10% from the measured ones, and within 25% four times in five, though small ones can be far off."}, "notes": ["The gradients are for atoms at rest. Vzz is the tensor's principal value of largest size. A coupling is the size of eQVzz/h, for the isotope's tabulated quadrupole moment Q (Stone, IAEA, INDC(NDS)-0833, 2021). A site's number counts its element's sites in the structure's order."], "caution": "Some of these results are doubtful; see the notes after them.", "values": {"sites": {"La1": {"Vzz_1e21_V_per_m2": -1.66, "asymmetry": 0.0, "Vzz_axis": "along c (towards a neighbouring Se)", "isotope": "139La", "quadrupole_coupling_size_MHz": 8.25, "highest_NQR_line_MHz": 1.77}, "La2": {"Vzz_1e21_V_per_m2": 1.55, "asymmetry": 0.0, "Vzz_axis": "along c (towards a neighbouring S)", "isotope": "139La", "quadrupole_coupling_size_MHz": 7.74, "highest_NQR_line_MHz": 1.66}, "Se": {"Vzz_1e21_V_per_m2": 0.06, "asymmetry": 0.0}, "S": {"Vzz_1e21_V_per_m2": -0.06, "asymmetry": 0.0, "isotope": "33S", "quadrupole_coupling_size_MHz": 0.098, "highest_NQR_line_MHz": 0.049}}}, "structure": {"cell": {"a": 4.227, "c": 5.977}, "sites": [["La", "1a", 0, 0, 0], ["La", "1d", 0.5, 0.5, 0.5], ["Se", "1b", 0, 0, 0.5], ["S", "1c", 0.5, 0.5, 0]], "relaxed_in": "r²SCAN+rVV10", "starting_structure": "a calculated one from the Open Quantum Materials Database"}, "ground_state": {"method": "r²SCAN+rVV10", "program": "dft", "energy_above_hull_meV_per_atom": 22, "magnetic_order": "none"}, "notes_on_the_results": {"notes": ["At Se and S, a coarser mesh of k-points may change the gradient by up to a quarter, or by 0.04 × 10²¹ V/m² where it is small.", "The remaining notes are on the crystal's structure and ground state.", "The crystal lies 22 meV per atom above another structure of this formula, one from Alexandria in space group R-3m."]}, "run_times": {"this_property": ["r²SCAN+rVV10 single point with electric field gradients, 2 runs (4 atoms): 11 s (3,600 k-points) and 26 s (9,386 k-points) on 16 vCPUs (Intel Xeon)."]}}